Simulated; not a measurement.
{"film": "amorphous InGaZnO₄ (cooled at 270 K/ps)", "defect": "one added O", "series": "Added O atoms in amorphous InGaZnO₄ (cooled at 270 K/ps), from site to site", "method": "Plane-wave PAW DFT in our DFT code, at the one k-point (¼, ¼, ¼) and at the film's own fixed lattice. r²SCAN found the structures, with the middle of a smooth cutoff at 330 eV in the searches and then at 540 eV. HSE06, DD-PBE0 and HISS are single points at those structures, at 510 eV. DD-PBE0 has 1/ε∞ = 0.279 of exact exchange, by the film's calculated ε∞, and HISS is a double range-separated hybrid. An even number of electrons was relaxed without spin, and then tested for a lower magnetic state in r²SCAN, but in the hybrids only at a peroxide's saddles with a narrow gap. \"HSE06, relaxed\" is no single point, but has each structure converged again in HSE06. At each charge DFT relaxed starting structures about the site. Where a first round of those gave a form of the wanted sort, with an even number of electrons, a learned potential proposed more. The lowest form of that sort was taken, which needn't be the lowest in the cell. Where hops were searched, it then settled, step by step, into any lower minimum that it reaches with its charge kept, either over less than 0.2 eV or, if that minimum is no hop away, by a way no higher than its lowest hop. The film wasn't annealed about it. At −2 the added O is an oxide ion like the rest, and is taken to be the one that is left over when all O are matched to the perfect film's sites by the least movement. At 0 two O are bonded, as a peroxide. The first starts lay within about 3.5 Å of the chosen O, and were followed wherever they relaxed to. The charge −1, which has one hole within 4.2 Å of the added O, was searched from their forms. A single hole counts as trapped if two atoms have at least 0.45 of its spin in r²SCAN, by Hirshfeld's moments. r²SCAN tends to spread a hole, and to distort the film too little about it. It may find none where a hybrid would, and the hybrids' single points may bind one too weakly. That, or a missed form, would make the correlation energy U too low. So a hole was also relaxed in HSE06 directly, with the metals pushed back from one O near the defect, and the spin set there. It began from r²SCAN's lowest minimum, or from the form with no hole, and r²SCAN's starts may include its result. In \"HSE06, relaxed\", levels and comparisons between sites take the lower of the two forms, unless that hole went over 4.2 Å away. Where it's over 0.1 eV the lower, those comparisons leave out the other methods' values that involve this charge, as a film's means always do. They leave out those values in every method where HSE06's hole didn't stay at the defect, and r²SCAN's lies over 0.2 eV above one that spread or went elsewhere. A formation energy has the Fermi level at the same method's conduction edge, counts O from ½O₂ at rest, and has Kumagai and Oba's correction for a charge's images. A level (q/q′) is the Fermi level at which those charges' lowest forms tie. Unless they say otherwise, levels are counted from the same method's conduction edge in the perfect cell, with its atoms at rest, so a positive one is in the band. The valence edge is that cell's highest filled level, and a level under it means that the holes would rather be in the band. Two charges' forms may lie at different places, and what is calculated from both then includes the energy of that move. The edges are from a 2×2×2 mesh through Γ. Electrons that spread over more than a quarter of the atoms are the band's, and give no value. Atoms' charges and spins, lengths and harmonic wavenumbers are r²SCAN's, the last with all but the defect's own atoms held. A free energy adds the ideal gases, those atoms' modes and an O₂'s spin states, less the chosen O's three modes for each O of the film that those atoms include or replace, and no other change in the film's vibrations or edges. To see whether the glass itself had relaxed, each of r²SCAN's forms was undone and relaxed, which can miss a gain. A form one hop away wasn't, and may include one. It's the end of a hop that was recorded, and others may end lower. In, Ga and Zn count as bonded to O, F or N within 2.65, 2.35 and 2.5 Å, and to Cl within 0.35 more. Two anions are bonded within 2.1 Å, or 2.3 with Cl. A metal's count of O leaves out an added O₂. Its bond to O is broken or made if it passes that length by 0.15 Å on both sides. Coordinates are in Å from the middle of the defect's anions, or from the O that has most of a lone hole, as are a form's distances to the chosen site and to other forms. The film's change leaves out any atom that is added or taken out, with its bonds.", "film's_making": "The film is modelled by 8 cubic, periodic and stoichiometric cells of 168 atoms, with no surface and no hydrogen of their own. A learned potential cooled each from a melt, at 270 K/ps from 1,900 to 700 K, at no pressure. r²SCAN relaxed the cells to zero pressure, though a cube keeps a shear stress of about 1 GPa, and aged them: it put a vacancy (neutral, and +2) or a proton at each O, or a hydride beside each metal atom, relaxed, undid that and relaxed again, and kept any form that was over 0.04 eV lower with no O–O or metal–metal bond. A wider search can still find lower ones. A sputtered or ALD film isn't made so, and its structure may differ.", "known_errors": "At 30 sites of ten such defects in three compositions, r²SCAN's search was repeated with up to twice the starts and other random shakes. Of their 55 forms, 51 kept their energy within 0.05 eV. The other four differed by 0.3 to 0.5 eV (20 to 35% of r²SCAN's mean gap), two each way, so a search can miss a lower form. In cells four times as large, relaxed again in r²SCAN at the lower cutoff and with no new search, 55 formation energies moved by 0.13 eV, and 39 levels by 0.12 (root mean squares; both about 9% of that gap). Those of charged added O, of two holes and of two trapped electrons moved by up to 0.5. At the same structures, 16 r²SCAN levels differed in VASP by 0.04 eV, and 47 formation energies by 0.08 (root mean squares; 3 and 6% of that gap). From each method's conduction edge, 27 two-electron levels of added O, and of N, F or Cl in an O's place, lay on average 0.60 eV higher in r²SCAN than in the RPA with G₀W₀'s edge, and 0.42 higher in HSE06 (20 and 14% of G₀W₀'s gap). DD-PBE0's and HISS's differed from the RPA's by 2 and 4% of it (root mean squares).", "lab_check": "No energy or level of this defect in an amorphous film was compared with a measurement, so those and their trends with composition are unchecked. We found no sound measured energy of a peroxide of In, Ga or Zn. In crystals, the enthalpies of making Li₂O₂, SrO₂ and BaO₂ from their metals' oxides and O₂ were compared with measured ones, at 298 K and with r²SCAN's harmonic modes. HSE06's were too high by 0.29 eV for each added O (a root mean square; 49% of their size), which misses our bar of 0.2 eV, DD-PBE0's by 49%, HISS's by 41% and r²SCAN's by 27%. HSE06's changes between metals were off by 17% of the measured changes, within our bar of 50%. HSE06's gap of amorphous InGaZnO₄ is 21% under measured ones, and DD-PBE0's and HISS's are 8 to 9% over.", "cell": {"atoms": "In24 Ga24 Zn24 O96", "side_Å": 12.91, "film's_density_g/cm³": 5.75}, "site": "cell 6, site 118, an O that was chosen at random, apart from its cell's others, though its defect then led to a lower form of the cell", "cell's_gap_eV": {"r²SCAN": 1.29, "HSE06": 2.4, "DD-PBE0": 3.38, "HISS": 3.32, "HSE06, relaxed": 2.46}, "calculated_static_permittivity_in_the_correction": 12.3, "charges": [{"charge": "0", "starting_structures": "49", "it_is": "a peroxide ion", "bonds": ["O–O at 1.487 Å"], "its_anions": [{"atom": "O", "its_metals_(and_how_many_O_each_has)": "Zn at 2.01 Å (4 O), Zn at 2.05 Å (4 O), In at 2.34 Å (6 O)", "Bader_charge_e": -0.75}, {"atom": "O", "its_metals_(and_how_many_O_each_has)": "Zn at 2.06 Å (4 O), Ga at 2.14 Å (5 O)", "Bader_charge_e": -0.67}], "from_the_chosen_site_Å": 3.4, "film's_change": {"furthest_move": "Zn by 1.31 Å", "move_over_0.5_Å": "7 Zn, 10 O, 4 In and 4 Ga", "bonds_broken": "6 In–O, 5 Ga–O and 9 Zn–O", "bonds_made": "3 In–O, 3 Ga–O and 7 Zn–O"}, "atoms_within_3.5_Å_xyz": "O -0.09 -0.73 -0.07; O 0.09 0.73 0.07; Zn -1.08 1.51 -1.44; Zn 0.15 -1.93 1.52; Ga 2.17 1.20 0.10; In 1.11 -1.08 -2.05; Zn -1.38 -1.89 -1.17; O -0.50 0.16 -2.66; O 2.45 -0.01 1.47; O 2.50 0.34 -1.50; O 1.43 2.63 1.10; O 2.04 -2.49 -0.81; O -0.82 -3.22 0.23; O -0.17 -1.01 3.17; O -2.90 0.19 1.77; O -2.50 2.32 -0.39", "its_own_atoms'_wavenumbers_cm⁻¹": [844, 493, 390, 326, 299, 255], "formation_energy_eV": {"r²SCAN": 0.74, "HSE06": 0.86, "DD-PBE0": 0.85, "HISS": 0.76, "HSE06, relaxed": 0.84}, "to_add_for_a_free_energy_eV": {"against": "0.2 bar of O₂", "100 °C": 0.39}}, {"charge": "−1", "starting_structures": "18, of which 9 trapped their charge on other atoms, 5 shared their charge with a band, or had no bond to hold it and 2 spread the hole over many atoms", "its_anions": [{"atom": "O", "its_metals_(and_how_many_O_each_has)": "Ga at 1.84 Å (4 O), In at 2.19 Å (6 O)", "Bader_charge_e": -0.89, "spin": 0.63}], "atoms_with_at_least_0.1_of_the_hole's_spin": [{"atom": "O", "its_metals_(and_how_many_O_each_has)": "Ga at 1.84 Å (4 O), In at 2.19 Å (6 O)", "Bader_charge_e": -0.89, "spin": 0.63, "is_the_defect's_own_atom": true}, {"atom": "O", "its_metals_(and_how_many_O_each_has)": "In at 2.08 Å (5 O), In at 2.08 Å (6 O), In at 2.09 Å (6 O)", "Bader_charge_e": -1.11, "spin": 0.29, "from_the_first_Å": 2.29, "is_the_defect's_own_atom": false}], "from_the_chosen_site_Å": 2.43, "film's_change": {"furthest_move": "O by 0.90 Å", "move_over_0.5_Å": "4 O, 1 In and 1 Ga", "bonds_broken": "2 In–O, 2 Ga–O and 1 Zn–O", "bonds_made": "1 In–O, 1 Ga–O and 2 Zn–O"}, "atoms_within_3.5_Å_xyz": "O 0.00 0.00 0.00; Ga 1.06 -0.35 -1.46; In 1.18 0.95 1.58; O 1.19 -1.15 1.59; O -2.36 1.16 0.29; O -0.83 0.85 2.47; O 1.87 1.32 -1.70; Ga -2.88 -0.56 0.13; O 2.39 -1.50 -1.00; O -2.08 -1.99 0.93; O 0.17 -0.49 -3.04; In -0.58 -1.91 2.40; O -2.75 -1.37 -1.62", "formation_energy_eV": {"r²SCAN": 0.28, "HSE06": 0.34, "DD-PBE0": -0.12, "HISS": -0.29}, "of_which_the_images'_correction_in_r²SCAN_eV": 0.12, "the_hole_as_it_relaxed_in_HSE06_directly,_with_that_method's_lengths_and_spins": {"its_anions": [{"atom": "O", "its_metals_(and_how_many_O_each_has)": "Ga at 1.88 Å (5 O), Zn at 1.95 Å (5 O), Zn at 2.07 Å (4 O)", "spin": 0.63}], "atoms_with_at_least_0.1_of_the_hole's_spin": [{"atom": "O", "its_metals_(and_how_many_O_each_has)": "Ga at 1.88 Å (5 O), Zn at 1.95 Å (5 O), Zn at 2.07 Å (4 O)", "spin": 0.63, "is_the_defect's_own_atom": true}, {"atom": "O", "its_metals_(and_how_many_O_each_has)": "Zn at 1.99 Å (5 O), Ga at 2.07 Å (5 O), Zn at 2.07 Å (4 O), In at 2.09 Å (6 O)", "spin": 0.23, "from_the_first_Å": 2.28, "is_the_defect's_own_atom": false}], "from_the_chosen_site_Å": 4.99, "from_the_other_charges'_forms_Å": {"0": 4.8, "−2": 0.5}, "film's_change": {"furthest_move": "O by 1.17 Å", "move_over_0.5_Å": "1 O, 2 Zn and 2 In", "bonds_broken": "2 In–O, 1 Ga–O and 3 Zn–O", "bonds_made": "1 In–O and 1 Zn–O"}, "formation_energy_eV": {"HSE06, relaxed": 0.24}}}, {"charge": "−2", "starting_structures": "39", "it_is": "an oxide ion", "its_anions": [{"atom": "O", "its_metals_(and_how_many_O_each_has)": "Ga at 1.88 Å (5 O), Zn at 2.00 Å (4 O), Zn at 2.05 Å (4 O), Ga at 2.11 Å (6 O)", "Bader_charge_e": -1.32}], "from_the_chosen_site_Å": 5.44, "film's_change": {"furthest_move": "Zn by 0.92 Å", "move_over_0.5_Å": "1 Zn, 2 In and 5 O", "bonds_broken": "4 In–O, 1 Ga–O and 4 Zn–O", "bonds_made": "1 In–O and 1 Zn–O"}, "atoms_within_3.5_Å_xyz": "O 0.00 0.00 0.00; Ga -0.44 1.83 0.12; Zn 1.47 0.17 1.34; Zn -1.26 -0.95 1.31; Ga -0.53 -1.32 -1.56; O 1.09 -2.14 -0.90; O 0.37 1.68 1.98; O 0.10 2.10 -1.68; O -1.83 -1.96 -0.28; O -2.33 1.58 -0.17; O 0.15 -2.04 2.08; O -1.62 -0.14 -2.58; In 2.48 -0.73 -1.65; O 3.12 -0.24 0.29; Ga 1.11 -2.92 0.74; O 0.93 -0.53 -3.09; O -2.11 0.13 2.62; Ga -2.96 0.64 -1.65", "its_own_atoms'_wavenumbers_cm⁻¹": [593, 461, 378], "formation_energy_eV": {"r²SCAN": -0.93, "HSE06": -1.15, "DD-PBE0": -2.02, "HISS": -2.14, "HSE06, relaxed": -1.24}, "of_which_the_images'_correction_in_r²SCAN_eV": 0.43, "to_add_for_a_free_energy_eV": {"against": "0.2 bar of O₂"}}], "between_the_charges'_forms_in_r²SCAN_Å": {"0 and −1": 5.0, "0 and −2": 5.2, "−1 and −2": 6.6}, "levels_from_the_conduction_edge_eV": {"(0/−2)": {"r²SCAN": -0.83, "HSE06": -1.01, "DD-PBE0": -1.44, "HISS": -1.45, "HSE06, relaxed": -1.04}, "(0/−1)": {"r²SCAN": -0.46, "HSE06": -0.52, "DD-PBE0": -0.97, "HISS": -1.05, "HSE06, relaxed": -0.6}, "(−1/−2)": {"r²SCAN": -1.2, "HSE06": -1.49, "DD-PBE0": -1.9, "HISS": -1.86, "HSE06, relaxed": -1.48}}, "those_levels_over_the_valence_edge_eV": {"(0/−2)": {"r²SCAN": 0.46, "HSE06": 1.39, "DD-PBE0": 1.94, "HISS": 1.87, "HSE06, relaxed": 1.43}, "(0/−1)": {"r²SCAN": 0.83, "HSE06": 1.87, "DD-PBE0": 2.41, "HISS": 2.28, "HSE06, relaxed": 1.87}, "(−1/−2)": {"r²SCAN": 0.09, "HSE06": 0.91, "DD-PBE0": 1.47, "HISS": 1.47, "HSE06, relaxed": 0.99}}, "correlation_energy_U,_the_second_electron's_level_less_the_first's_eV": {"r²SCAN": -0.74, "HSE06": -0.97, "DD-PBE0": -0.93, "HISS": -0.81, "HSE06, relaxed": -0.88}, "stablest_of_these_charges_at_the_conduction_edge,_before_any_hop": {"r²SCAN": "−2", "HSE06": "−2", "DD-PBE0": "−2", "HISS": "−2", "HSE06, relaxed": "−2"}, "those_methods_agree_on_it": true, "notes": ["Adding this defect and undoing it lowered the cell by 0.25 eV in r²SCAN, so the search began again from the lower cell, in which the chosen O may have moved, and all values are counted from that.", "At charge 0, a lower form was kept from the search before that. Its film's change may include the difference between the two cells.", "At charge 0, the film doesn't go back once the defect is undone, but in r²SCAN stays 0.22 eV over where it began.", "At charge −1, relaxing in HSE06 led to another structure, with a move of 0.5 Å, so that has no value.", "At charge −1, r²SCAN's search also reached a form that is 0.19 eV lower, but isn't counted, as it traps its charge on other atoms.", "At charge −1, r²SCAN's search also reached a form that is 0.17 eV lower, but isn't counted, as it spreads its hole over many atoms."], "note_on_the_runs": "A run of rough relaxations has up to four, with the time of all and the steps of the longest.", "run_times": ["rough r²SCAN relaxations of a search, in our DFT code, 81 runs (168 to 169 atoms): 99 to 1,771 s each on 4 vCPUs (AMD EPYC, Intel Xeon).", "relaxations with a learned potential, and not DFT, 4 runs (169 atoms): 7 to 8 s each on one shared H100.", "r²SCAN relaxation and single point, in our DFT code, 11 runs (168 to 169 atoms): 171 to 606 s each on 8 vCPUs (AMD EPYC, Intel Xeon).", "single points in HSE06, DD-PBE0, HISS, with the search for lower states, in our DFT code, 5 runs (168 to 169 atoms): 40 to 87 s each on one H100.", "HSE06 relaxation and single point, in our DFT code, 8 runs (168 to 169 atoms): 24 to 66 s each on one H100.", "r²SCAN force constants by finite differences, in our DFT code, 5 runs (168 to 169 atoms): 235 to 785 s each on 8 vCPUs (AMD EPYC, Intel Xeon).", "the molecule O₂ in each method, in our DFT code (2 atoms): 69 s on one H200.", "single points in HSE06, DD-PBE0, HISS, with the search for lower states, in our DFT code (169 atoms): 1,397 s on 16 vCPUs (Intel Xeon).", "rough r²SCAN relaxations of a search, in our DFT code (168 atoms): 38 s on 8 vCPUs (AMD EPYC).", "single points in r²SCAN, HSE06, DD-PBE0, HISS, with the search for lower states, in our DFT code (168 atoms): 140 s on one H100.", "single points in HSE06, with the search for lower states, in our DFT code (168 atoms): 45 s on one H100."]}